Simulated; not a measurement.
{"formula": "Ba(BF4)2", "space_group": "C2/m", "property": "electric field gradients and quadrupole couplings", "method": {"name": "r²SCAN", "program": "dft", "known_error": "In our tests on 74 crystals, 83 quadrupole couplings of various elements lay typically 10% from the measured ones, and within 25% four times in five, though small ones can be far off."}, "notes": ["The gradients are for atoms at rest. Vzz is the tensor's principal value of largest size. A coupling is the size of eQVzz/h, for the isotope's tabulated quadrupole moment Q (Stone, IAEA, INDC(NDS)-0833, 2021). A site's number counts its element's sites in the structure's order.", "The remaining notes are on the crystal's structure and ground state.", "The gap of a halide in r²SCAN is typically 25 to 35% too narrow, by our tests."], "caution": "Some of these results are doubtful; see the notes after them.", "values": {"sites": {"Ba": {"Vzz_1e21_V_per_m2": 9.49, "asymmetry": 0.79, "isotope": "137Ba", "quadrupole_coupling_size_MHz": 54.2, "highest_NQR_line_MHz": 29.8}, "B": {"Vzz_1e21_V_per_m2": 0.171, "asymmetry": 0.85, "Vzz_axis": "towards a neighbouring F", "isotope": "11B", "quadrupole_coupling_size_MHz": 0.168, "highest_NQR_line_MHz": 0.094}, "F1": {"Vzz_1e21_V_per_m2": 15.8, "asymmetry": 0.02}, "F2": {"Vzz_1e21_V_per_m2": 13.9, "asymmetry": 0.23}, "F3": {"Vzz_1e21_V_per_m2": 15.1, "asymmetry": 0.1}}}, "structure": {"cell": {"a": 12.536, "b": 5.024, "c": 4.749, "beta": 112.01}, "sites": [["Ba", "2a", 0, 0, 0], ["B", "4i", 0.348, 0, 0.2876], ["F", "4i", 0.2292, 0, 0.1423], ["F", "4i", 0.4003, 0, 0.0691], ["F", "8j", 0.1153, 0.2711, 0.5342]], "relaxed_in": "r²SCAN", "starting_structure": "a measured one from the Crystallography Open Database"}, "ground_state": {"method": "r²SCAN", "program": "dft", "energy_above_hull_meV_per_atom": 0, "magnetic_order": "none"}, "notes_on_the_results": {"notes": ["By Löwdin's projections, B's p orbital along the axis of Vzz holds 0.51 electrons, and the two across it 0.52 each on average. These counts move charge from anions to cations, so they compare only between sites with like neighbours, and to about 0.03 electron. So small an imbalance says little about the gradient.", "Where the asymmetry is near 1, Vzz's sign and axis say little."]}, "run_times": {"this_property": ["r²SCAN single point with electric field gradients (11 atoms, 256 k-points): 10 s on 4 vCPUs (AMD EPYC).", "r²SCAN single point (11 atoms, 256 k-points): 15 s on 4 vCPUs (AMD EPYC).", "Together these used 1.7 vCPU-minutes."]}}